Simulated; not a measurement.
{"formula": "Zr5Sn3C", "space_group": "P6_3/mcm", "property": "orbital make-up of the electronic states", "method": {"name": "r²SCAN, with Löwdin's projections of the states", "program": "our DFT code", "known_error": "In our tests on 61 crystals, our DFT code and VASP agreed within 0.05 eV on a centre and 1 point on a share nine times in ten, but another choice of orbitals often changes a share by 10 to 60% of itself, and typically moves a centre by 0.1 eV, or by 0.3 for an early metal's d and 0.7 for a metal's p."}, "notes": ["Our DFT code projects the states on free atoms' orbitals, made orthogonal by Löwdin's method, and our own script averages over energy, so counts and shares are approximate.", "A shell's centre is the mean energy of the middle 80% of its filled states, over all its element's atoms, and its marks are the means around their 10% and 90% points. Its count includes its share of the bonds, so a formally empty shell has one too.", "Energies are from the Fermi level, and states are counted down to −17 eV. A shell may have gaps between its marks, so its centre is a mean and needn't be a level. Weight in a distant band can pull a mark far out, and the centre too.", "Densities of states are of both spins, and are converged to about 5%, except beside narrow peaks and in dips. Those at the Fermi level are averaged over about 0.1 eV, so beside a steep edge they take in its tail.", "The rest of the states lies in shells that aren't named, such as most elements' outer s, or in no orbital, as between the atoms. Most metals' empty p shells aren't projected on, so their neighbours' counts and shares take in part of that weight.", "These states are calculated without spin–orbit coupling, which would split Sn 5p."], "structure": {"cell": {"a": 8.482, "c": 5.848}, "sites": [["Zr", "4d", "1/3", "2/3", 0], ["Zr", "6g", 0.2191, 0, 0.25], ["Sn", "6g", 0.5959, 0, 0.25], ["C", "2b", 0, 0, 0]], "relaxed_in": "r²SCAN", "starting_structure": "a measured one from the Crystallography Open Database"}, "values": {"filled_shells": {"Zr 4d": {"electrons_per_atom": 3.1, "centre_eV": -2.09, "lower_mark_eV": -5.9, "upper_mark_eV": -0.4}, "Sn 5s": {"electrons_per_atom": 1.3, "centre_eV": -7.92, "lower_mark_eV": -9.1, "upper_mark_eV": -5.1}, "Sn 5p": {"electrons_per_atom": 3.0, "centre_eV": -2.69, "lower_mark_eV": -5.0, "upper_mark_eV": -1.1}, "C 2p": {"electrons_per_atom": 3.3, "centre_eV": -3.21, "lower_mark_eV": -4.6, "upper_mark_eV": -1.6}}, "states_at_the_fermi_level_per_eV_per_atom": 0.64, "mean_states_per_eV_per_atom_in_ranges_from_the_fermi_level": {"−1.5 to 0 eV": 0.65, "−0.3 to 0 eV": 0.52, "0 to 0.3 eV": 0.52, "0 to 1.5 eV": 0.49}, "shares_at_the_fermi_level_percent": {"Zr 4d": 84, "Sn 5p": 8, "C 2p": 3, "the rest": 5}, "states_at_the_fermi_level_per_eV_per_atom_of_its_element": {"Zr 4d": 0.96, "Sn 5s": 0.006, "Sn 5p": 0.15, "C 2p": 0.17}}, "ground_state": {"method": "r²SCAN", "program": "our DFT code", "energy_above_hull_meV_per_atom": 0, "magnetic_order": "none"}, "notes_on_the_results": {"notes": ["Within 1.5 eV of the Fermi level the density of states, per eV and atom and averaged over about 0.1 eV, is highest (1.01) at −1.25 eV. It stays above half of that from −1.63 to −0.28 eV. Within 1.5 eV of the Fermi level it is lowest (0.31) at +0.40 eV."]}, "run_times": {"this_property": ["Our DFT code, r²SCAN single point with density of states (18 atoms, 150 k-points, 891-point k-mesh for the density of states): 29 s on 16 vCPUs (AMD EPYC)."]}}